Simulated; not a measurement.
{"formula": "Ce3Cu3Sb4", "space_group": "I-43d", "property": "a calculation that gave no result", "of": {"calculation": "harmonic phonons", "settings": {"functional": "r2SCAN", "listed": true}}, "method": {"name": "harmonic phonons, for the crystal as relaxed in r²SCAN", "program": "dft"}, "notes": ["The remaining notes are on the crystal's structure and ground state.", "r²SCAN leaves the 4f electron of trivalent Ce at the Fermi level, which can make an insulator a metal. A partly filled 4f shell has several states in r²SCAN, and a calculation can end in one that is up to 0.1 eV per atom above the lowest.", "In our tests on intermetallic compounds and pnictides of trivalent Ce, HSE06 narrowed the gap in over a third, and widened it in most others. So the gap in r²SCAN can be too wide as well as too narrow.", "The ground state leaves out spin–orbit coupling, which may narrow its gap.", "r²SCAN can choose the wrong magnetic order, or give one to a crystal that really has none."], "caution": "The crystal's structure or ground state is in some doubt; see the notes after the results.", "structure": {"cell": {"a": 9.808}, "sites": [["Ce", "12a", 0.375, 0, 0.25], ["Cu", "12b", 0.875, 0, 0.25], ["Sb", "16c", 0.078, 0.078, 0.078]], "relaxed_in": "r²SCAN", "starting_structure": "a calculated one from the Materials Project"}, "ground_state": {"method": "r²SCAN", "program": "dft", "energy_above_hull_meV_per_atom": 0, "magnetic_order": "antiferromagnetic", "kind_of_order_is_decided_in_this_method": false}, "notes_on_the_results": {"notes": ["It was stopped before it finished.", "The remaining notes are on the crystal's structure and ground state.", "The magnetic order is undecided, since the lowest states are too close to rank with confidence.", "The magnetic order is in doubt, since the runs that ranked the orders may have filled the orbitals differently.", "The electrons can settle in several states here, whose bands differ. The runs for the bands were checked against the state that gives the energy, by their energy and their gap on its k-mesh.", "A further start on the same structure and k-points, with the DFT code's light search for a lower state, ended at the same energy. That search tries few states, and is no full test of this one's stability, so there may be a lower one, with other bands.", "No gap with spin–orbit coupling is given, since the r²SCAN runs with it weren't set up from these bands."]}, "run_times": {"this_calculation": ["r²SCAN single point, with its SCF unconverged, 53 runs (spin-polarised): from 20 min (20 atoms, 160 k-points) to 2.5 h (40 atoms, 80 k-points) on 16 vCPUs (AMD EPYC), summing to 75 h.", "r²SCAN single point, 2 runs (spin-polarised): 12 min (20 atoms, 160 k-points) and 2.3 h (40 atoms, 80 k-points) on 16 vCPUs (AMD EPYC).", "r²SCAN single point, 5 runs (20 atoms, 160 k-points, spin-polarised): 15 min to 3.3 h each on 32 vCPUs, summing to 5.0 h.", "PBEsol+U single point, with its SCF unconverged (20 atoms, 3×3×3 k-mesh, spin-polarised): 22 min on 4 vCPUs (AMD EPYC).", "PBEsol+U single point, 3 runs (20 atoms, spin-polarised): from 3.8 min (112 k-points) to 6.2 min (3×3×3 k-mesh) on 16 vCPUs (AMD EPYC), summing to 14 min.", "PBEsol+U single point, 3 runs (20 atoms, 3×3×3 k-mesh, spin-polarised): from 87 s (light settings) to 2.7 min on 4 vCPUs (AMD EPYC), summing to 5.9 min.", "PBEsol+U search for the lowest filling of the orbitals, 2 runs (20 atoms, 2×2×2 k-mesh, spin-polarised, light settings): 1.8 to 23 min each on 4 vCPUs (AMD EPYC).", "PBEsol+U relaxation, with its SCF unconverged (20 atoms, 54 k-points, spin-polarised, 2 steps): 8.0 min on 16 vCPUs (AMD EPYC).", "PBEsol+U relaxation (20 atoms, 54 k-points, spin-polarised, 5 steps): 19 min on 16 vCPUs (AMD EPYC).", "Together these used 1418 vCPU-hours."]}}